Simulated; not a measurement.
{"title": "Infrared bands of the groups that end GaN(0001), with three F for every four top Ga atoms", "sort": "a face's ending", "surface": "GaN(0001), with three F for every four top Ga atoms", "series": [{"series": "faces that are ended with F", "what_changes": "the surface", "here": "GaN(0001), with three F for every four top Ga atoms"}], "method": {"structures": "The slab was cut from the bulk crystal, with 4 bilayers, and H on three in four of the back's N atoms, which fills its bands. The lowest 2 bilayers and those H are held. The top's arrangement is the lowest in DFT of several that annealing with the learned potential PET-MAD-S proposed. The slab is undoped, so the field of the crystal's spontaneous polarisation isn't screened by carriers. In the pattern that was calculated for this cell, two F in three lean into uneven bridges. r²SCAN+rVV10 in our DFT code relaxed the slab. The periodic cell is 11.01 by 11.01 Å at 120°, with about 10 Å of vacuum along z. For this record each method relaxed all but the 57 held atoms again, in that same cell, by our quasi-Newton optimiser on VASP's forces, to 0.015 eV/Å unless a doubt says otherwise.", "dft": "Plane-wave PAW DFT in VASP 6.6.1, with a cutoff of 520 eV, a 2×2 mesh of k-points shifted from Γ by 0.5 and 0.5 of a step, Gaussian smearing of 0.01 eV, a dipole correction, and no spin unless a note says so. A value is r²SCAN+rVV10's unless it names another method.", "vibrations": "Each method's force constants are from central differences of its forces, at ±0.03 Å, or ±0.015 Å for an H on C, N, O, F or another H. Only the atoms whose positions are listed move: the top's ending groups, and usually the atoms that hold them. The others are held in place, and atoms that a translation of the slab relates share their constants.", "bands": "A band gathers nearby modes with one assignment, and gives their summed intensity and their mean wavenumber, weighted by the intensities of r²SCAN+rVV10's modes. Another method's modes, and those with every moving H replaced by D, are matched by overlap, and left out where that is poor. Modes under 300 cm⁻¹ aren't given, nor the slab's own, nor most that are dark because like groups move out of phase. A band's coupling is the kinetic energy that the held neighbours would have as free masses, as a share of its own. It's stated from 4%, where the band is less sure, and the band is left out from 8%, or from 30% for a ligand's own motion. Some that are given still lie among the slab's own phonons, and would mix with them.", "assignments": "Our code makes the assignments, by each bond's share of the potential energy and the bends' kinetic energies. Shares are rough for bends, and for bonds in a ring or a bridge, so a name with a share under half is unsure too. “On” lists a group's bonded neighbours, and a dash says nothing of a bond's order. Symmetric and antisymmetric compare a bridge's bonds to like atoms, and otherwise the like bonds of the atom that is named first. A force constant is the Cartesian one between the bond's two atoms, along the bond, and not a valence one.", "intensities": "An intensity is the usual double-harmonic one, per mole of cells, for only the named directions of the field. The normal one is from the slope of the whole cell's dipole, so it includes the slab's screening, and is that for a field in the vacuum. That slope is found from the forces in fields of ±0.1 V/Å. The in-plane one sums both directions, from PBEsol's Born charges by perturbation theory, with no dipole correction. These are rough on so few k-points, and what their sum misses zero by is taken off the slab's own heavy atoms."}, "known_errors": ["Against 31 measured bands of groups on semiconductors, r²SCAN+rVV10's wavenumbers (with anharmonicity for stretches of H, and otherwise harmonic) are a median 0.6% off, or 12 cm⁻¹, with 12 too high. 30 are within 6%, and the worst is 7% off. Of 23 differences of 20 cm⁻¹ or more between like bands, 23 have the right sign, and their median error is 30%. That passed our marks, which were a median of 2.5%, nine in ten within 6%, four signs in five, and differences to 50%.", "Intensities weren't checked on surfaces. In 21 measured bands of 8 small gases, r²SCAN+rVV10's are a median 18% off, and lie between 0.7 and 1.6 times the measured ones, which are themselves unsure by 10 to 20%.", "On 10 structures, letting one more shell of atoms move moved the bands above 1200 cm⁻¹ by a median of under 0.1% (at most 0.9%), and moved or split the lower ones by a median 0.7% (at most 7.4%). The former's intensities of over 10 km/mol changed by a median of under 1% (at most 87%).", "On 10 structures, a cutoff of 800 eV with finer grids (or on a metal a finer k-mesh and semicore shells) moved the bands above 1200 cm⁻¹ by a median 0.4% (at most 0.9%), and moved or split the lower ones by a median 0.2% (at most 2.1%). The former's intensities of over 10 km/mol changed by a median 3% (at most 25%).", "Wavenumbers are unscaled, and are for this one structure at rest, with its periodic images moving in phase. Overtones, Fermi resonances, line widths, temperature, other conformers and sites, and coupling to groups that are held are all left out."], "on_this_surface": {"moving_atoms": "Ga₁₂F₉", "modes_given": "3 of 63", "bands": [{"assignment": "Ga–F stretch of F on Ga", "at": "F110 F111 F114", "modes": 3, "harmonic_per_cm": {"r²SCAN+rVV10": 658, "rev-vdW-DF2": 627, "PBEsol": 641}, "range_per_cm": [643, 660], "by_field_per_cm": {"normal": 660, "in_plane": 644}, "normal_intensity_km_per_mol": {"r²SCAN+rVV10": 85, "rev-vdW-DF2": 75, "PBEsol": 75}, "bond_Å": {"r²SCAN+rVV10": 1.776, "rev-vdW-DF2": 1.789, "PBEsol": 1.773}, "force_constant_eV_per_Å2": 20.9}], "strongest_left_out_for_their_coupling": ["symmetric Ga–F stretch of F on two Ga"], "agreement": "rev-vdW-DF2's wavenumbers lie a mean 4.7% below r²SCAN+rVV10's. PBEsol's wavenumbers lie a mean 2.6% below r²SCAN+rVV10's.", "positions_Å": "Ga85 -0.93 4.83 14.09; Ga86 4.54 -1.63 14.09; Ga87 2.04 0.00 14.18; Ga88 1.90 3.20 14.09; Ga89 1.73 6.17 14.18; Ga90 4.54 1.64 14.09; Ga91 4.57 4.70 14.09; Ga92 10.10 -1.61 14.19; Ga93 7.31 0.00 14.19; Ga94 7.23 3.36 14.18; Ga95 7.40 6.34 14.09; Ga96 10.10 1.61 14.19; F106 3.10 -1.44 15.43; F107 3.11 1.44 15.43; F108 2.45 4.54 15.43; F109 -0.05 5.97 15.43; F110 10.26 -1.89 15.94; F111 7.00 0.01 15.94; F112 5.46 3.55 15.43; F113 7.95 5.00 15.43; F114 10.25 1.89 15.94"}, "run_times": ["r²SCAN+rVV10 relaxation in VASP, after a rough warm-up in PBEsol (114 atoms): 2,841 s on 32 vCPUs (AMD EPYC).", "r²SCAN+rVV10 force constants and dipole derivatives by finite differences in VASP, after a rough warm-up in PBEsol, 6 runs (114 atoms): 3,836 to 34,783 s each on 32 vCPUs (AMD EPYC).", "r²SCAN+rVV10 forces in two fields along the normal in VASP, after a rough warm-up in PBEsol (114 atoms): 2,299 s on 32 vCPUs (AMD EPYC).", "rev-vdW-DF2 relaxation in VASP, after a rough warm-up in PBEsol (114 atoms): 2,275 s on 32 vCPUs (AMD EPYC).", "rev-vdW-DF2 force constants and dipole derivatives by finite differences in VASP, after a rough warm-up in PBEsol, 3 runs (114 atoms): 9,281 to 15,679 s each on 32 vCPUs (AMD EPYC).", "rev-vdW-DF2 forces in two fields along the normal in VASP, after a rough warm-up in PBEsol (114 atoms): 1,401 s on 32 vCPUs (AMD EPYC).", "PBEsol relaxation in VASP, after a rough warm-up in PBEsol (114 atoms): 1,040 s on 32 vCPUs (AMD EPYC).", "PBEsol force constants and dipole derivatives by finite differences in VASP, after a rough warm-up in PBEsol, 3 runs (114 atoms): 5,752 to 13,065 s each on 32 vCPUs (AMD EPYC, Intel Xeon).", "PBEsol Born charges by perturbation theory in VASP, after a rough warm-up in PBEsol (114 atoms): 7,616 s on 32 vCPUs (Intel Xeon).", "PBEsol forces in two fields along the normal in VASP, after a rough warm-up in PBEsol (114 atoms): 1,343 s on 32 vCPUs (AMD EPYC)."]}